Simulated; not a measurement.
{"material": "amorphous Co₃₆Fe₃₆B₁₉.₂Si₄.₈Nb₄", "nominal_atomic_percent": {"B": 19.2, "Co": 36.0, "Fe": 36.0, "Nb": 4.0, "Si": 4.8}, "how_its_cells_were_made": "The learned potential PET-OMat-S 1.0 cooled 4 melts of about 99 atoms (starting temperature 2600 to 2800 K) at 72 to 78 K/ps, with its pressure corrected to DFT's, to 45% of their starting temperature, and then to 300 K in a few ps. VASP, in r²SCAN at one k-point, with collinear spin from a ferromagnetic start, then relaxed each glass's atoms and volume at 0 K. So fast a quench leaves more disorder than a real glass has, and the composition may really crystallise or unmix.", "cell": "Number 3 of 3. One cell's values scatter about the glass's.", "atoms_in_the_cell": {"B": 19, "Co": 35, "Fe": 35, "Nb": 4, "Si": 4}, "structure": {"method": "A learned potential's quench, relaxed in r²SCAN by VASP.", "cubic_cell_side_angstrom": 10.044, "positions_angstrom": {"B": [[9.01, 3.75, 3.85], [9.48, 5.52, 7.46], [5.64, 3.47, 6.18], [8.22, 1.3, 1.94], [0.05, 6.87, 4.94], [7.75, 8.3, 7.42], [9.07, 5.0, 0.74], [3.73, 0.73, 1.21], [1.35, 2.62, 1.88], [7.24, 6.75, 7.92], [8.83, 0.8, 6.5], [5.2, 8.37, 3.09], [2.58, 7.74, 6.5], [0.15, 9.5, 3.86], [6.41, 0.81, 4.7], [1.76, 0.02, 3.44], [1.11, 0.75, 9.03], [6.17, 6.58, 5.26], [8.71, 8.73, 0.16]], "Co": [[5.86, 9.7, 8.56], [4.78, 6.61, 1.18], [2.36, 5.69, 5.23], [3.18, 2.68, 0.97], [10.01, 1.78, 7.77], [9.78, 4.96, 5.36], [1.04, 3.68, 3.73], [9.26, 7.42, 8.43], [5.21, 2.56, 4.43], [4.25, 7.54, 5.15], [7.0, 7.76, 9.64], [3.96, 4.05, 7.06], [1.68, 0.65, 1.27], [3.53, 9.5, 2.72], [9.12, 3.27, 1.89], [3.74, 9.2, 7.12], [8.76, 9.75, 8.37], [3.0, 4.96, 9.52], [8.99, 7.85, 3.64], [7.09, 2.12, 6.06], [2.48, 1.6, 7.39], [6.27, 3.43, 8.29], [2.91, 8.53, 0.69], [5.22, 1.49, 9.86], [5.53, 5.81, 9.03], [9.15, 9.54, 1.98], [8.43, 0.34, 4.53], [2.77, 1.78, 3.23], [1.41, 2.73, 9.55], [6.64, 8.48, 4.58], [2.05, 7.42, 8.75], [5.13, 1.92, 2.17], [1.21, 8.38, 2.33], [7.16, 2.66, 0.68], [0.65, 8.99, 9.93]], "Fe": [[3.2, 0.23, 9.2], [9.49, 1.22, 0.25], [7.52, 2.32, 3.51], [3.03, 3.02, 5.23], [8.17, 6.71, 5.97], [5.16, 4.01, 0.45], [9.58, 7.01, 1.07], [5.78, 7.75, 6.97], [9.34, 2.55, 5.39], [1.68, 8.29, 4.78], [0.04, 1.5, 3.05], [5.2, 9.2, 0.95], [3.64, 6.26, 7.38], [4.94, 1.53, 7.16], [0.58, 5.56, 9.25], [7.23, 7.94, 1.99], [9.16, 3.39, 9.42], [5.91, 6.38, 3.29], [6.15, 4.1, 2.66], [1.02, 6.11, 3.22], [7.22, 4.45, 4.88], [1.25, 9.31, 7.49], [0.99, 4.51, 1.25], [3.35, 7.13, 3.08], [6.54, 0.13, 2.77], [9.45, 8.76, 5.98], [0.84, 6.75, 6.79], [4.43, 7.87, 9.1], [6.92, 9.86, 6.5], [8.6, 5.56, 2.93], [7.27, 0.18, 0.45], [4.7, 5.04, 4.92], [7.07, 5.63, 1.02], [6.2, 5.32, 6.88], [8.01, 5.27, 8.92]], "Nb": [[1.12, 0.97, 5.43], [1.26, 3.95, 7.21], [3.39, 4.4, 2.71], [4.21, 0.18, 4.87]], "Si": [[2.18, 6.48, 1.06], [7.46, 1.55, 8.48], [8.41, 3.77, 7.09], [3.7, 2.86, 8.86]]}}, "density": {"method": "The volume that VASP's r²SCAN gave after the learned potential's quench.", "known_error": "Against 31 measured amorphous metals it was 3% high on average, and its root-mean-square error in a change was 9%.", "g_per_cm3": 7.71}}